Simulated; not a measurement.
{"formula": "Cu3MnV4O14", "space_group": "P1", "property": "Bader charges", "method": {"name": "r²SCAN+U (U = 3 eV on Cu, 1.7 eV on Mn and 1 eV on V), with Bader's analysis of the density", "program": "our DFT code", "known_error": "In our tests on over 100 crystals, our DFT code's and VASP's mean charges of an element differed by 0.01 e in the median, and by about 0.3 e at most, in perchlorates, where our DFT code's match a calculation with all the electrons."}, "notes": ["Sites are numbered by element in the order of the structure's list, and are given only where an element's atoms differ by 0.05 e or more.", "A Bader charge is not an oxidation state: in a salt it's usually smaller, and in an alloy it also counts how the atoms share the space.", "Our own script averages the atoms' charges, and gives any maximum of the density on a bond between two like atoms of a non-metal or metalloid to those atoms.", "The remaining notes are on the crystal's structure and ground state.", "In our tests on ten oxides and oxychlorides of divalent Cu, the gap in r²SCAN with a U missed measured ones by 0.4 eV on average, and was from 1.0 too narrow to 0.4 too wide.", "r²SCAN+U can choose the wrong magnetic order, or give one to a crystal that really has none.", "Where Cu is beyond divalent, the gap and the moments can be false: r²SCAN with a U gave both to LaCuO₃, whose films are paramagnetic metals (Wang et al., arXiv:2504.07369, 2025)."], "caution": "The crystal's structure or ground state is in some doubt; see the notes after the results.", "values": {"mean_charges_e": {"Cu": 1.31, "Mn": 1.64, "V": 2.31, "O": -1.06}, "charges_of_unlike_sites_e": {"O1": -1.0, "O2": -1.11, "O3": -0.99, "O4": -1.07, "O5": -1.07, "O6": -1.08, "O7": -1.07, "O8": -1.01, "O9": -1.07, "O10": -0.99, "O11": -1.04, "O12": -1.12, "O13": -1.12, "O14": -1.04}, "mean_basin_volumes_Å3": {"Cu": 10.9, "Mn": 11.1, "V": 7.5, "O": 15.9}}, "structure": {"cell": {"a": 5.548, "b": 5.643, "c": 10.151, "alpha": 104.3, "beta": 103.63, "gamma": 93.18}, "sites": [["Cu", "1a", 0, 0, 0], ["Cu", "1a", 0.1449, 0.8456, 0.4999], ["Cu", "1a", 0.6186, 0.6078, 0.5286], ["Mn", "1a", 0.7817, 0.4915, 0.0347], ["V", "1a", 0.3731, 0.7694, 0.2257], ["V", "1a", 0.3742, 0.6793, 0.7988], ["V", "1a", 0.8467, 0.2271, 0.3051], ["V", "1a", 0.9318, 0.2245, 0.7242], ["O", "1a", 0.048, 0.076, 0.391], ["O", "1a", 0.0819, 0.7708, 0.1189], ["O", "1a", 0.1968, 0.8642, 0.8754], ["O", "1a", 0.2431, 0.3677, 0.7662], ["O", "1a", 0.3647, 0.7069, 0.3835], ["O", "1a", 0.3888, 0.7374, 0.6398], ["O", "1a", 0.544, 0.0604, 0.2593], ["O", "1a", 0.5129, 0.5556, 0.1395], ["O", "1a", 0.6599, 0.7171, 0.9095], ["O", "1a", 0.7414, 0.3947, 0.6469], ["O", "1a", 0.8418, 0.5121, 0.4087], ["O", "1a", 0.8615, 0.2133, 0.8815], ["O", "1a", 0.9222, 0.248, 0.1516], ["O", "1a", 0.9117, 0.9405, 0.613]], "relaxed_in": "r²SCAN+U (U = 3 eV on Cu, 1.7 eV on Mn and 1 eV on V)", "starting_structure": "a guess, made by putting other elements into another crystal's structure, and relaxing or resizing it with learned potentials"}, "ground_state": {"method": "r²SCAN+U", "program": "our DFT code", "energy_above_hull_meV_per_atom": 5, "magnetic_order": "ferrimagnetic", "kind_of_order_is_decided_in_this_method": false}, "notes_on_the_results": {"notes": ["The remaining notes are on the crystal's structure and ground state.", "The magnetic order is undecided, since the lowest states are too close to rank with confidence.", "The gap depends on the order: in r²SCAN+U and on the same k-points, another state, with opposed spins and no net moment, has a gap that is 0.06 eV wider."]}, "run_times": {"this_property": ["Our DFT code, r²SCAN+U single point with Bader charges (22 atoms, 144 k-points, spin-polarised): 2.1 min on 16 vCPUs (AMD EPYC)."]}}